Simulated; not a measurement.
{"formula": "CrSi", "space_group": "P2_13", "property": "relaxed structure and ground state", "method": {"name": "r²SCAN+D3", "program": "dft", "in_general": "The crystal is relaxed with density functional theory in a plane-wave PAW code, using r²SCAN+D3, with spin. That is r²SCAN, a meta-GGA functional, with the D3(BJ) correction for dispersion forces. DFT starts from a learned potential's guess (PET-MAD or PET-OMat) where that lies near the starting structure, and from the starting structure too where the guess goes far. A few collinear magnetic orders are tried wherever a moment survives, and the relaxation keeps the starting symmetry unless such an order lowers it. All this is at 0 K, for perfectly ordered crystals, without zero-point energy, spin–orbit coupling or a Hubbard U. D3 adds an attraction between pairs of atoms, whose strength goes by their elements and their numbers of neighbours. It is used with Becke–Johnson damping and without its three-body term. D4 has one, but its pair terms differ too, since they depend on charges and have other fitted numbers. In the binding between layers, chains or molecules, that difference outweighed the triples in about half of 38 crystals that we compared. For some elements the pairs' strength can change abruptly with the number of neighbours, which put steps of up to 75 meV per atom in the energies of their measured crystals as we scaled the cells. Such steps turned up with Cr, Mn, Fe, Co, Ni, Ge, Mo, Tc, Ru, Pd, In, Sn, W, Re, Tl and Pb, though seldom with some of them.", "caveats": ["In our tests, without D3, r²SCAN made most magnetic metals' net moments too large, a few by over half. A weak moment can be several times too large, and even a large one may not be real.", "r²SCAN puts the magnetic metals Cr, Fe and Co too low in energy beside many of their compounds, so one that has been made can seem unstable, most of all where that element is among its competing phases. In our tests, the formation energies of CoSb, Co₂P, Zr₂Co, HfCo₂, FeGe, FeSi and Cr₃Si lay about 0.1 to 0.2 eV per atom above measured ones, but those of Pt's alloys with Cr or Fe (CrPt₃, FePt, FePt₃ and Fe₃Pt) lay about as far below."]}, "notes": ["r²SCAN puts the magnetic metals Cr, Fe and Co too low in energy beside many of their compounds, so one that has been made can seem unstable, most of all where that element is among its competing phases. In our tests, the formation energies of CoSb, Co₂P, Zr₂Co, HfCo₂, FeGe, FeSi and Cr₃Si lay about 0.1 to 0.2 eV per atom above measured ones, but those of Pt's alloys with Cr or Fe (CrPt₃, FePt, FePt₃ and Fe₃Pt) lay about as far below.", "In our tests, without D3, r²SCAN made most magnetic metals' net moments too large, a few by over half. A weak moment can be several times too large, and even a large one may not be real.", "The dispersion term of r²SCAN+D3 can change abruptly with an atom's number of neighbours. As we scaled measured crystals' cells, this put steps of up to 53 meV per atom in the energies of some with Cr. We didn't check this crystal or its elements' references for such a step. One could make its cell and energy wrong."], "values": {"volume_Å3_per_atom": 12.1, "density_g_per_cm3": 5.49, "formation_energy_eV_per_atom": -0.22, "band_gap_eV": 0.0, "magnetic_order": "ferrimagnetic", "net_spin_moment_μB_per_formula_unit": 0.6, "largest_atomic_spin_moment_μB": 1.9}, "structure": {"cell": {"a": 4.592}, "sites": [["Cr", "4a", 0.1111, 0.1111, 0.1111], ["Si", "4a", 0.4037, 0.4037, 0.4037]], "relaxed_in": "r²SCAN+D3", "starting_structure": "a measured one from the Crystallography Open Database", "before_relaxation": {"space_group": "P2_13", "cell": {"a": 4.62}, "sites": [["Cr", "4a", 0.114, 0.114, 0.114], ["Si", "4a", 0.404, 0.404, 0.404]]}}, "measured": ["Measured at an unlisted temperature: a = 4.620 Å (Arkiv foer Kemi, Mineralogi och Geologi, A 11, 1, 1934; COD 1010034). Cells that old were often given in kX units, and so may be 0.2% too short. The relaxed volume is 1.8% smaller. In the measured cell, the relaxed fractional coordinates put every atom within 0.03 Å of its measured place."], "notes_on_the_results": {"notes": ["Relaxed CrSi: space group P2_13, 8 atoms in the primitive cell, 12.10 Å³ per atom, 5.49 g/cm³", "Neighbours: Cr has 7 Si (1 at 2.33, 3 at 2.42 and 3 at 2.55 Å) and 6 Cr at 2.82 Å. Si has 7 Cr (1 at 2.33, 3 at 2.42 and 3 at 2.55 Å). The shortest Si–Si distance is 2.84 Å.", "Formation energy: −0.220 eV per atom, from antiferromagnetic bcc Cr (space group Im-3m) and Si (space group Fd-3m).", "Magnetism: undecided, since the lowest states are too close to rank with confidence. One has opposed spins and no net moment, and the results here are for another, which is ferrimagnetic, with a net moment of 0.60 μB per formula unit (μ₀M = 0.289 T). Spins are opposed in half of the Cr–Cr pairs at 2.82 Å. The moments within atomic spheres, whose radii are about 0.4 of each atom's shortest bond and so grow with it, are Cr 1.42 and −1.90; Si −0.03 μB.", "This is the lowest state found from 16 collinear starts. On the structure relaxed from parallel spins, rougher runs with fewer k-points give the states these energies in meV per Cr, by the share of Cr–Cr pairs that are opposed: 1/3 at 2.80 Å and 1/3 at 4.57 Å, −0.1; parallel (1.2 μB on Cr), 0; this order (half at 2.80 Å and none at 4.57 Å), +1.7; half at 2.80 Å and all at 4.57 Å, +3.3. With each relaxed and with the full k-points, this state lies 12.4 meV per Cr below parallel spins. The order that is lowest in the list ends 2.0 meV per Cr above this one. The list leaves out further states, from +6.4 up.", "This order strains the crystal by up to 0.7% and shifts atoms by up to 0.05 Å, which is averaged out in the structure above.", "Band gap (r²SCAN+D3): none, so it is a metal. The density of states at the Fermi level, averaged over about 0.1 eV, is 0.41 per eV per atom. Its spin polarisation is 9%, in favour of the minority spin."], "on_the_method": {"caveats": ["Its ground state is ferrimagnetic by opposed spins, unequal in size or number, on sites that are all alike in the starting structure."]}}, "run_times": {"this_calculation": ["r²SCAN+D3 single point, 9 runs (8 atoms): from 4 s (432 k-points, light settings) to 12 s (1,024 k-points, spin-polarised) on 4 vCPUs (AMD EPYC), summing to 75 s.", "r²SCAN+D3 single point, 13 runs (spin-polarised): from 6 s (16 atoms, 6×6×6 k-mesh, light settings) to 41 s (16 atoms, 512 k-points) on 16 vCPUs (AMD EPYC), summing to 2.9 min.", "r²SCAN+D3 relaxation, 7 runs (spin-polarised): from 6 s (8 atoms, 432 k-points, 6 steps) to 25 s (16 atoms, 196 k-points, 8 steps) on 16 vCPUs, summing to 1.8 min.", "r²SCAN+D3 single point (16 atoms, 216 k-points, spin-polarised, light settings): 51 s on 16 vCPUs (AMD EPYC).", "r²SCAN+D3 single point with band energies (8 atoms, 1,024 k-points, bands at 342 k-points, spin-polarised): 53 s on 16 vCPUs (Intel Xeon).", "s-dftd3, D3 dispersion energies at several volumes (8 atoms): 1 s on 4 vCPUs (Intel Xeon).", "Together these used 1.8 vCPU-hours."]}}